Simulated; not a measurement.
{"formula": "Pd5Ag7", "space_group": "C2/m", "property": "electric field gradients and quadrupole couplings", "method": {"name": "r²SCAN", "program": "dft", "known_error": "In our tests on 74 crystals, 83 quadrupole couplings of various elements lay typically 10% from the measured ones, and within 25% four times in five, though small ones can be far off."}, "caution": "Some of these results are doubtful; see the notes after them.", "values": {"sites": null}, "structure": {"cell": {"a": 14.711, "b": 2.837, "c": 10.527, "beta": 117.81}, "sites": [["Pd", "2a", 0, 0, 0], ["Pd", "4i", 0.1679, 0, 0.502], ["Pd", "4i", 0.3069, 0, 0.2532], ["Ag", "2d", 0, 0.5, 0.5], ["Ag", "4i", 0.0287, 0, 0.751], ["Ag", "4i", 0.3323, 0, 0.9965], ["Ag", "4i", 0.36, 0, 0.7476]], "relaxed_in": "r²SCAN", "starting_structure": "a calculated one from the Alexandria database"}, "ground_state": {"method": "r²SCAN", "program": "dft", "energy_above_hull_meV_per_atom": 8, "magnetic_order": "none"}, "notes_on_the_results": {"notes": ["The gradients are for atoms at rest. Vzz is the tensor's principal value of largest size, in 10²¹ V/m², and η its asymmetry. C_Q is the size of eQVzz/h, for ¹⁰⁵Pd, which has spin 5/2 and Q = +660 mb (Stone, IAEA, INDC(NDS)-0833, 2021). A site's number counts its element's sites in the structure's order. None is given as a value, since a gradient at Pd didn't settle.", "At Pd1, Vzz = −1.43 along b (towards a neighbouring Pd) and η = 0.82, so ¹⁰⁵Pd has C_Q = 22.8 MHz and its highest NQR line at 6.21 MHz. A coarser mesh of k-points changes it by 17%.", "The gradient at Pd2 didn't settle, since its Vzz of about +0.51 changes by 0.25 on a coarser mesh of k-points.", "The gradient at Pd3 didn't settle, since its Vzz of about +0.92 changes by 0.27 on a coarser mesh of k-points.", "By Löwdin's projections, Pd1's d orbitals hold 9.56 electrons, and dxy + dx²−y² − (dxz + dyz)/2 − dz² is +0.02, with z along the axis of Vzz. These counts move charge from anions to cations, so they compare only between sites with like neighbours, and to about 0.03 electron. A positive imbalance makes Vzz more positive, but uneven p orbitals, which aren't counted, often outweigh it.", "Vzz at other sites: Ag1 −3.44, Ag2 −1.82, Ag3 +0.92, Ag4 −1.63.", "At another element's site that isn't called unsure, a coarser mesh of k-points may change the gradient by up to a quarter, or by 0.04 × 10²¹ V/m² where it is small."]}, "run_times": {"this_property": ["r²SCAN single point with electric field gradients, 2 runs (12 atoms): 30 s (480 k-points) and 45 s (960 k-points) on 16 vCPUs (Intel Xeon).", "r²SCAN single point (12 atoms, 480 k-points): 45 s on 16 vCPUs (Intel Xeon).", "Together these used 32 vCPU-minutes."]}}